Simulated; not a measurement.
{"formula": "Ga4BiAs3", "space_group": "P-43m", "property": "a calculation that gave no result", "of": {"calculation": "the Boltzmann equation for a metal", "settings": {"spin-orbit": false, "functional": "r2SCAN"}}, "method": {"name": "An attempt at harmonic phonons and their coupling to the electrons by linear response in r²SCAN, without spin–orbit coupling, and then at the Boltzmann equation", "program": "dft"}, "caution": "The crystal's structure or ground state is in some doubt; see the notes after the results.", "structure": {"cell": {"a": 5.815}, "sites": [["Ga", "4e", 0.2615, 0.2615, 0.2615], ["Bi", "1a", 0, 0, 0], ["As", "3c", 0, 0.5, 0.5]], "relaxed_in": "r²SCAN+rVV10", "starting_structure": "a calculated one from the Materials Project"}, "ground_state": {"method": "r²SCAN+rVV10", "program": "dft", "energy_above_hull_meV_per_atom": 57, "magnetic_order": "none"}, "notes_on_the_results": {"notes": ["No value is given. The calculation couldn't be completed. There were 2 runs, in which the phonons' mesh, the k-points and the Fermi surface's mesh stood for supercells of the following widths. At 12, 35 and 105 Å, the run couldn't be completed. At 18, 35 and 117 Å, the same happened. For the linear response, the crystal was first relaxed again in r²SCAN, where its volume is 1.3% larger. The second relaxation and the linear response have no dispersion forces.", "The remaining notes are on the crystal's structure and ground state.", "The ground state's bands, in r²SCAN+rVV10, touch or overlap only slightly, and that functional can close a real gap."]}, "run_times": {"this_calculation": ["r²SCAN single point, 2 runs (8 atoms): 8 s (54 k-points) and 13 s (500 k-points) on 4 vCPUs (AMD EPYC).", "r²SCAN relaxation (8 atoms, 256 k-points, 5 steps): 17 s on 4 vCPUs (AMD EPYC).", "r²SCAN DFPT electron–phonon coupling with its ground state, Boltzmann resistivity and Eliashberg equations, stopped by an error (8 atoms, 6×6×6 k-mesh, 2×2×2 q-mesh): 23 min on 16 vCPUs (AMD EPYC).", "r²SCAN DFPT electron–phonon coupling with its ground state, Boltzmann resistivity and Eliashberg equations, stopped by an error (8 atoms, 6×6×6 k-mesh, 3×3×3 q-mesh): 36 min on 60 vCPUs (Intel Xeon).", "Together these used 42 vCPU-hours."]}}